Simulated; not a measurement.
{"formula": "BiIn2SnSe4", "space_group": "P2/m", "property": "orbital make-up of the electronic states", "method": {"name": "r²SCAN+rVV10, with Löwdin's projections of the states", "program": "our DFT code", "known_error": "In our tests on 61 crystals, our DFT code and VASP agreed within 0.05 eV on a centre and 1 point on a share nine times in ten, but another choice of orbitals often changes a share by 10 to 60% of itself, and typically moves a centre by 0.1 eV, or by 0.3 for an early metal's d and 0.7 for a metal's p."}, "notes": ["Our DFT code projects the states on free atoms' orbitals, made orthogonal by Löwdin's method, and our own script averages over energy, so counts and shares are approximate.", "A shell's centre is the mean energy of the middle 80% of its filled states, over all its element's atoms, and its marks are the means around their 10% and 90% points. Its count includes its share of the bonds, so a formally empty shell has one too.", "Energies are from the Fermi level, and states are counted down to −17 eV. A shell may have gaps between its marks, so its centre is a mean and needn't be a level. Weight in a distant band can pull a mark far out, and the centre too.", "Densities of states are of both spins, and are converged to about 5%, except beside narrow peaks and in dips. Those at the Fermi level are averaged over about 0.1 eV, so beside a steep edge they take in its tail.", "The rest of the states lies in shells that aren't named, such as most elements' outer s, or in no orbital, as between the atoms.", "These states are calculated without spin–orbit coupling, which would split Bi 6p, In 5p, Se 4p and Sn 5p."], "structure": {"cell": {"a": 7.31, "b": 4.206, "c": 7.362, "beta": 109.23}, "sites": [["Bi", "1a", 0, 0, 0], ["In", "1f", 0, 0.5, 0.5], ["In", "1g", 0.5, 0, 0.5], ["Sn", "1e", 0.5, 0.5, 0], ["Se", "2m", 0.2492, 0, 0.7518], ["Se", "2n", 0.2471, 0.5, 0.2464]], "relaxed_in": "r²SCAN+rVV10", "starting_structure": "a calculated one from the Alexandria database"}, "values": {"filled_shells": {"Bi 6s": {"electrons_per_atom": 2.0, "centre_eV": -11.01, "lower_mark_eV": -14.3, "upper_mark_eV": -5.0}, "Bi 6p": {"electrons_per_atom": 2.4, "centre_eV": null, "lower_mark_eV": null, "upper_mark_eV": -0.8}, "In 5s": {"electrons_per_atom": 1.6, "centre_eV": -4.02, "lower_mark_eV": -7.3, "upper_mark_eV": -0.3}, "In 5p": {"electrons_per_atom": 1.3, "centre_eV": null, "lower_mark_eV": null, "upper_mark_eV": -1.6}, "Sn 5s": {"electrons_per_atom": 1.8, "centre_eV": -6.23, "lower_mark_eV": -8.8, "upper_mark_eV": -1.1}, "Sn 5p": {"electrons_per_atom": 1.8, "centre_eV": null, "lower_mark_eV": null, "upper_mark_eV": -0.9}, "Se 4p": {"electrons_per_atom": 4.5, "centre_eV": -3.5, "lower_mark_eV": -6.3, "upper_mark_eV": -1.5}}, "states_at_the_fermi_level_per_eV_per_atom": 0.34, "mean_states_per_eV_per_atom_in_ranges_from_the_fermi_level": {"−1.5 to 0 eV": 0.34, "−0.3 to 0 eV": 0.41, "0 to 0.3 eV": 0.28, "0 to 1.5 eV": 0.28}, "shares_at_the_fermi_level_percent": {"Se 4p": 36, "In 5s": 29, "Sn 5p": 12, "Bi 6p": 7, "In 5p": 6, "Sn 5s": 4, "the rest": 7}, "states_at_the_fermi_level_per_eV_per_atom_of_its_element": {"Bi 6s": 0.012, "Bi 6p": 0.19, "In 5s": 0.39, "In 5p": 0.081, "Sn 5s": 0.1, "Sn 5p": 0.33, "Se 4p": 0.24}}, "ground_state": {"method": "r²SCAN+rVV10", "program": "our DFT code", "energy_above_hull_meV_per_atom": 98, "magnetic_order": "none"}, "notes_on_the_results": {"notes": ["Part of Bi 6p lies far down, among the s bands, which pull its lower mark down to −10.3 eV, and can pull its centre too, which comes out at −4.14 eV, so neither is given as a value.", "Part of In 5p lies far down, among the s bands, which pull its lower mark down to −14.0 eV, and can pull its centre too, which comes out at −5.77 eV, so neither is given as a value.", "Part of Sn 5p lies far down, among the s bands, which pull its lower mark down to −12.4 eV, and can pull its centre too, which comes out at −4.39 eV, so neither is given as a value.", "Within 1.5 eV of the Fermi level the density of states, per eV and atom and averaged over about 0.1 eV, is highest (0.58) at +1.40 eV. Within 1.5 eV of the Fermi level it is lowest (0.046) at +0.60 eV."]}, "run_times": {"this_property": ["Our DFT code, r²SCAN+rVV10 single point with density of states (8 atoms, 225 k-points, 1,600-point k-mesh for the density of states): 36 s on 16 vCPUs (AMD EPYC)."]}}